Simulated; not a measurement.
{"fragment": "SiH2Cl2", "formula": "SiH2Cl2", "covered_by": "iPr-dad*, 1 in the cell, or 0.7 a nm²", "abbreviations": {"iPr-dad": "1,4-diisopropyl-1,4-diazabutadiene, C8H16N2"}, "face": "CoSi₂(111)", "about": "Part of a network of reactions for the thermal atomic layer deposition of CoSi2 on itself. The slab was cut from the crystal at rev-vdW-DF2's lattice (a = 5.349 Å), and is 10.7 Å thick, with its lowest 50% of atoms held and Si outermost. In rev-vdW-DF2 it had the lowest surface energy of 18 endings of 9 low-index faces that aren't polar, each in its smallest cell, at chemical potentials midway between those of the film's equilibria with its two neighbouring solids. In rev-vdW-DF2's tests of this slab with Cl, CO and an adatom, a finer k-mesh than the energies' moved an energy of adsorption by up to 0.02 eV (1.6%), a wider cell (where the site was the same) by 0.01 eV (1.2%), and more held layers by 0.09 eV (7.5%), where the percentages are of those energies' mean size.", "method": "Plane-wave PAW DFT in our DFT code. rev-vdW-DF2 made the structures and vibrations, from starts that learned potentials proposed, and r²SCAN+rVV10, optB88-vdW and RPBE are single points on those structures. optB88-vdW is close kin to rev-vdW-DF2, so their agreement shows little. RPBE has no dispersion, so it binds large fragments too weakly, to the slab and to each other. A star marks what is adsorbed. Energies are electronic, with no zero-point energy unless they say so. PET-MAD ran with D3 dispersion. The slab is Co48Si96, with its lowest 72 atoms held, in a cell of 1.49 nm² by 30 Å, with a dipole correction. Its k-mesh is 2×2 shifted for structures and 3×3 shifted for energies, which are extrapolated from a Gaussian smearing of 0.2 eV. Each energy had a search for lower electronic states. rev-vdW-DF2's also tested for a magnet, and the other methods have spin only where it found one. In a bond or a structure the slab's atoms are marked (s) and the layer's (l), and z is from the slab's highest atom under the layer alone. Atoms count as bonded within 1.22 times the sum of their covalent radii plus 0.1 Å, and hollows of different stacking aren't told apart. Wavenumbers are with the slab held still, so by the reduced mass the stretch of a bond to one of its atoms is too low, by up to about half where that atom is much the lighter. The layer is held still too, so the stretch of a heavy atom's bond to one of its light atoms can be several times too low. The layer's copies are spectators, and whatever the equation names is added to them. Every structure has that same count, which stay whole on the slab but are arranged anew, and its energy is taken against the layer alone, as its own search arranged it, which needn't be the lowest way. What is added can squeeze the spectators into the rest of a small cell, which can cost more than on a wide face at this coverage. Only a metal atom that is added, bare or in a complex, may bond to spectators, and not if one of its ligands is their like. Any other bond to one counts as another species, and so as another step. Whether such a layer would form, or last at a process's temperature, isn't tested here.", "the_layer_alone_in_rev-vdW-DF2": {"copies_by_their_bonds": {"N to 1 Co and 1 Si (×2)": 1}}, "known_errors": ["Against 9 binding energies of H, O and small molecules on Ru, Rh and Ir, derived from measurements, the mean absolute error was 0.33 eV (29% of the mean size) in rev-vdW-DF2, 0.49 (43%) in r²SCAN+rVV10, 0.33 (29%) in optB88-vdW and 0.29 (25%) in RPBE. In rev-vdW-DF2, all of them were too strong. RPBE's error is mostly that of NH₃ and two alkanes, which it binds too weakly or not at all. In rev-vdW-DF2, 7 differences between them of over 0.2 eV (0.61 on average) were 25% off, and 100% had the right sign. So rev-vdW-DF2 missed our pass mark (0.2 eV and 25%, with differences under 50% off and 85% right in sign). Trends between faces are barely tested. No measured case had a halogen, a precursor or a large ligand, or was on Mo or a compound.", "That check is of clean faces. Among spectators only two values were checked, water's binding among O on Ru and CO's barrier to burning among O on Rh (with 0.44 of a layer, against the measured 0.5), and the mean absolute error was 0.18 eV (20% of the mean size) in rev-vdW-DF2, 0.33 (37%) in r²SCAN+rVV10, 0.18 (21%) in optB88-vdW and 0.27 (30%) in RPBE. These are too few for a pass.", "A lower arrangement may exist. A fragment that is no step's reactant has seldom had such a start.", "Of 161 random states and tops on covered faces, a search twice as long from another seed found one lower by over 0.1 eV for 29 (18%), by 1.12 eV at most, and only a higher one for 25. It found one for 1 of the 2 that had none.", "In 14 random cases with no spin in the narrower cells, VASP's r²SCAN+rVV10 gave the saddles' heights over their two ends within 0.008 eV of this program's on average (1.0% of their mean size), and 0.04 eV at worst."], "search": "The learned potential PET-MAD relaxed 56 starts, and then 32 changes to the lowest. The starts brought the free molecule down onto the layer or into a hole in it, or took its poses from the clean face, so a lower form may lie behind a barrier. Another learned potential relaxed the lowest again. DFT relaxed 4 of the proposed structures.", "reaction": "SiH2Cl2(g) → SiH2Cl2*", "its_energy_eV": {"covered": {"rev-vdW-DF2": -0.44, "r²SCAN+rVV10": -0.44, "optB88-vdW": -0.57, "RPBE": 0.19, "range": "0.76 eV, 185% of their mean size (0.13 eV without RPBE)", "signs": "differ, but only by RPBE's"}, "clean": {"rev-vdW-DF2": -0.35, "r²SCAN+rVV10": -0.36, "optB88-vdW": -0.44, "RPBE": 0.18}}, "rise_from_the_clean_face_eV": {"rev-vdW-DF2": -0.09, "r²SCAN+rVV10": -0.08, "optB88-vdW": -0.12, "RPBE": 0.01, "range": "0.13 eV, of values near zero (0.04 eV without RPBE)", "signs": "too near zero to tell"}, "in_rev-vdW-DF2": {"bonded": "it lies clear of the slab", "bonded_on_the_clean_face": "no bond to the slab", "bonds_to_the_slab_Å": "none, and the nearest contact is 3.13 Å", "own_bonds_Å": {"Cl1–Si2": 2.06, "Si2–H3": 1.48, "Si2–H4": 1.48, "Si2–Cl5": 2.06}, "bader_charge_e": -0.05, "bader_charges_e": {"Cl1": -0.76, "Si2": 2.73, "H3": -0.64, "H4": -0.64, "Cl5": -0.76}, "work_function_eV": {"the_layer_alone": 4.18, "with_it": 4.25}, "wavenumbers_cm-1": "12 23 30 41 47 91 176 491 542 558 669 821 903 2180 2202", "to_the_nearest_spectators_Å": ["Si2–H(l) 3.30"], "structure_Å": "Cl1 0.00 0.00 3.49; Si2 2.05 0.21 3.52; H3 2.48 0.99 2.34; H4 2.42 0.84 4.82; Cl5 2.93 -1.66 3.47; H(l) 0.57 3.14 3.76"}, "notes": ["Some of the clean face's values are from a cell of another width."], "run_times": ["a search for a fragment's layers with the learned potential PET-MAD (274 atoms): 5,647 s on 16 vCPUs (AMD EPYC).", "anneals by molecular dynamics, and relaxations with a learned potential, and not DFT (170 atoms): 119 s on one shared H100.", "relaxations with a learned potential, and not DFT, 2 runs (170 to 175 atoms): 2 s each on one shared H100.", "rev-vdW-DF2 relaxation of a slab in our DFT code, 9 runs (170 to 175 atoms): 319 to 750 s each on 16 vCPUs (AMD EPYC, Intel Xeon).", "rev-vdW-DF2 single point on a slab in our DFT code, with a search for lower electronic states, 4 runs (170 to 175 atoms): 105 to 1,217 s each on 16 vCPUs (AMD EPYC, Intel Xeon).", "a search for a fragment's poses with the learned potential PET-MAD (149 atoms): 615 s on 16 vCPUs (AMD EPYC).", "a search for a fragment's poses among spectators with the learned potential PET-MAD (175 atoms): 598 s on 16 vCPUs (AMD EPYC).", "r²SCAN+rVV10 single point on a slab in our DFT code, with a search for lower electronic states, 2 runs (170 to 175 atoms): 313 to 375 s each on 16 vCPUs (AMD EPYC).", "optB88-vdW single point on a slab in our DFT code, with a search for lower electronic states, 2 runs (170 to 175 atoms): 107 to 367 s each on 16 vCPUs (AMD EPYC, Intel Xeon).", "RPBE single point on a slab in our DFT code, with a search for lower electronic states, 2 runs (170 to 175 atoms): 78 to 94 s each on 16 vCPUs (AMD EPYC).", "rev-vdW-DF2 force constants of an adsorbate by finite differences in our DFT code (175 atoms): 1,622 s on 16 vCPUs (Intel Xeon)."]}